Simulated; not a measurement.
{"formula": "K2Ca4USi4O16", "space_group": "P-1", "property": "electronic permittivity and Born charges", "method": {"name": "HSE06 perturbation theory, with the ions held, on the structure from r²SCAN", "program": "dft", "known_error": "In our tests of HSE06 on 19 crystals without moments, the electronic permittivity was typically 2% from the measured one, and at worst 35% too low, but no tested crystal had Pa or a heavier actinide."}, "notes": ["The indices and the reflectance, at normal incidence, hold well below the gap and above the vibrations, and the polarisability is by Clausius and Mossotti's relation. A single permittivity is a mean over directions, and the single index and the reflectance follow from the mean electronic permittivity. The principal indices are listed lowest first, and the birefringence is their spread.", "Tensors have x along a and y in the plane of a and b, and a Born tensor is that of the atom at its site's listed position, with a row for each direction of the field. An element's sites are numbered in the structure's order.", "The structure's stability wasn't tested in HSE06.", "The values leave out spin–orbit coupling.", "The remaining notes are on the crystal's structure and ground state.", "Where empty 5f levels set the gap, that in r²SCAN can be far narrower than a hybrid functional's, and we haven't tested it against measurement.", "With spin–orbit coupling a gap in r²SCAN is usually too narrow, so it needn't be nearer the real one than the gap without."], "structure": {"cell": {"a": 6.644, "b": 6.693, "c": 9.689, "alpha": 98.32, "beta": 93.77, "gamma": 112.22}, "sites": [["K", "2i", 0.3287, 0.6811, 0.9578], ["Ca", "2i", 0.2257, 0.9676, 0.3878], ["Ca", "2i", 0.2592, 0.5148, 0.5725], ["U", "1a", 0, 0, 0], ["Si", "2i", 0.2445, 0.4787, 0.2648], ["Si", "2i", 0.3268, 0.0827, 0.7116], ["O", "2i", 0.0797, 0.5533, 0.3545], ["O", "2i", 0.1433, 0.3491, 0.1043], ["O", "2i", 0.1608, 0.9293, 0.1354], ["O", "2i", 0.1625, 0.155, 0.6202], ["O", "2i", 0.257, 0.0207, 0.8631], ["O", "2i", 0.3527, 0.3564, 0.3605], ["O", "2i", 0.3748, 0.8942, 0.6125], ["O", "2i", 0.439, 0.7046, 0.2384]], "relaxed_in": "r²SCAN", "starting_structure": "a measured one from the Crystallography Open Database"}, "values": {"electronic_permittivity": 2.73, "refractive_index": 1.65, "principal_refractive_indices": [1.636, 1.64, 1.678], "birefringence": 0.042, "reflectance_below_the_gap": 0.06, "electronic_polarisability_Å3_per_formula_unit": 34.1, "electronic_permittivity_tensor": [[2.69, 0, -0.02], [0, 2.68, 0.02], [-0.02, 0.02, 2.81]], "born_charges_e": [{"site": "K", "mean": 1.21, "tensor": [[1.28, -0.05, 0.05], [-0.05, 1.24, -0.08], [0.07, -0.06, 1.11]]}, {"site": "Ca1", "mean": 2.47, "tensor": [[2.42, -0.02, 0.18], [-0.01, 2.35, -0.11], [0.03, -0.03, 2.63]]}, {"site": "Ca2", "mean": 2.33, "tensor": [[2.47, -0.06, -0.05], [-0.06, 2.41, -0.01], [-0.05, -0.02, 2.12]]}, {"site": "U", "mean": 5.17, "tensor": [[5.0, -0.33, 0.16], [-0.22, 4.71, -0.07], [-0.11, 0.36, 5.8]]}, {"site": "Si1", "mean": 3.16, "tensor": [[2.8, 0.13, -0.05], [0.2, 3.26, 0.6], [0.07, 0.11, 3.43]]}, {"site": "Si2", "mean": 3.23, "tensor": [[3.12, 0.39, -0.46], [0.19, 3.07, -0.07], [-0.08, -0.23, 3.52]]}, {"site": "O1", "mean": -1.88, "tensor": [[-2.22, 0.13, 0.37], [0.13, -1.62, -0.15], [0.4, -0.02, -1.79]]}, {"site": "O2", "mean": -1.95, "tensor": [[-1.03, -0.13, -0.13], [-0.15, -2.51, -1.19], [-0.09, -1.06, -2.29]]}, {"site": "O3", "mean": -1.59, "tensor": [[-1.58, 0.53, -0.94], [0.52, -1.02, 0.56], [-0.93, 0.56, -2.17]]}, {"site": "O4", "mean": -1.85, "tensor": [[-2.01, 0.18, -0.22], [0.15, -1.74, 0.19], [-0.24, 0.25, -1.79]]}, {"site": "O5", "mean": -1.99, "tensor": [[-2.13, -0.44, 1.18], [-0.41, -1.31, 0.6], [1.06, 0.51, -2.53]]}, {"site": "O6", "mean": -1.83, "tensor": [[-1.86, 0.19, -0.24], [0.24, -1.78, 0.12], [-0.28, 0.15, -1.84]]}, {"site": "O7", "mean": -1.92, "tensor": [[-1.89, 0.25, 0.28], [0.27, -2.0, -0.28], [0.2, -0.31, -1.87]]}, {"site": "O8", "mean": -2.0, "tensor": [[-1.87, -0.94, -0.06], [-0.9, -2.69, -0.15], [-0.1, -0.01, -1.42]]}]}, "ground_state": {"method": "r²SCAN", "program": "dft", "energy_above_hull_meV_per_atom": 3, "magnetic_order": "none"}, "run_times": {"this_property": ["HSE06 single point (27 atoms, 18 k-points): 3.3 min on 16 vCPUs (Intel Xeon).", "HSE06 DFPT permittivity and Born charges with their ground state (27 atoms, 18 k-points): 6.8 min on 32 vCPUs (Intel Xeon).", "Together these used 4.5 vCPU-hours."]}}